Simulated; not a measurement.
{"formula": "LaTe", "space_group": "P6_3/mmc", "property": "orbital make-up of the electronic states", "method": {"name": "r²SCAN+rVV10, with Löwdin's projections of the states", "program": "our DFT code", "known_error": "In our tests on 61 crystals, our DFT code and VASP agreed within 0.05 eV on a centre and 1 point on a share nine times in ten, but another choice of orbitals often changes a share by 10 to 60% of itself, and typically moves a centre by 0.1 eV, or by 0.3 for an early metal's d and 0.7 for a metal's p."}, "notes": ["Our DFT code projects the states on free atoms' orbitals, made orthogonal by Löwdin's method, and our own script averages over energy, so counts and shares are approximate.", "A shell's centre is the mean energy of the middle 80% of its filled states, over all its element's atoms, and its marks are the means around their 10% and 90% points. Its count includes its share of the bonds, so a formally empty shell has one too.", "Energies are from the Fermi level, and states are counted down to −12 eV, or −17 for La 5d, Te 5s and Te 5p. A shell may have gaps between its marks, so its centre is a mean and needn't be a level. Weight in a distant band can pull a mark far out, and the centre too.", "Densities of states are of both spins, and are converged to about 5%, except beside narrow peaks and in dips. Those at the Fermi level are averaged over about 0.1 eV, so beside a steep edge they take in its tail.", "The rest of the states lies in shells that aren't named, such as most elements' outer s, or in no orbital, as between the atoms. Most metals' empty p shells aren't projected on, so their neighbours' counts and shares take in part of that weight.", "The d shell of La is wide enough to take in part of the neighbours' states, so its weight in the filled states and at the Fermi level can be too high.", "The f shell of La is empty in the free atom, so its count is mixed in from other states, and its weight in the filled states and at the Fermi level depends much on the projection.", "These states are calculated without spin–orbit coupling, which would split Te 5p."], "structure": {"cell": {"a": 4.458, "c": 8.017}, "sites": [["La", "2a", 0, 0, 0], ["Te", "2c", "1/3", "2/3", 0.25]], "relaxed_in": "r²SCAN+rVV10", "starting_structure": "a calculated one from the Alexandria database"}, "values": {"filled_shells": {"La 5d": {"electrons_per_atom": 2.2, "centre_eV": null, "lower_mark_eV": null, "upper_mark_eV": -0.3}, "La 4f": {"electrons_per_atom": 0.2, "centre_eV": -2.34, "lower_mark_eV": -4.2, "upper_mark_eV": -0.1}, "Te 5s": {"electrons_per_atom": 1.6, "centre_eV": -12.12, "lower_mark_eV": -12.4, "upper_mark_eV": -11.9}, "Te 5p": {"electrons_per_atom": 4.4, "centre_eV": -3.85, "lower_mark_eV": -4.8, "upper_mark_eV": -3.1}}, "states_at_the_fermi_level_per_eV_per_atom": 0.63, "mean_states_per_eV_per_atom_in_ranges_from_the_fermi_level": {"−1.5 to 0 eV": 0.33, "−0.3 to 0 eV": 0.53, "0 to 0.3 eV": 0.83, "0 to 1.5 eV": 3.04}, "shares_at_the_fermi_level_percent": {"La 5d": 77, "La 4f": 11, "Te 5p": 4, "the rest": 7}, "states_at_the_fermi_level_per_eV_per_atom_of_its_element": {"La 5d": 0.97, "La 4f": 0.14, "Te 5s": 0.003, "Te 5p": 0.047}}, "ground_state": {"method": "r²SCAN+rVV10", "program": "our DFT code", "energy_above_hull_meV_per_atom": 85, "magnetic_order": "none"}, "notes_on_the_results": {"notes": ["Part of La 5d lies far down, among the s bands, which pull its lower mark down to −8.1 eV, and can pull its centre too, which comes out at −2.80 eV, so neither is given as a value.", "Within 1.5 eV of the Fermi level the density of states, per eV and atom and averaged over about 0.1 eV, is highest (11.01) at the upper end of that range. Unaveraged, it is under 0.002, as in a gap or a very light band, from about −2.42 to −1.32 eV.", "The remaining notes are on the crystal's structure and ground state.", "The crystal lies 85 meV per atom above another structure of this formula, a measured one (COD 4344351) in space group Fm-3m."]}, "run_times": {"this_property": ["Our DFT code, r²SCAN+rVV10 single point with density of states (4 atoms, 405 k-points, 2,312-point k-mesh for the density of states): 14 s on 4 vCPUs (AMD EPYC)."]}}